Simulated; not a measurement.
{"formula": "Ta6MnGa", "space_group": "Pm-3", "property": "magnetic moments under pressure", "method": {"name": "r²SCAN, from cells of slightly less and more volume with the shape and atoms relaxed, at 0 K", "program": "dft", "known_error": "In our tests of r²SCAN on three strongly magnetic metals, the net moment's fall with pressure was within 12% of the measured one in two of them, but three times too small in YFe₂, and in 29 crystals whose d ln m/d ln V was 1 or more, another meta-GGA found no magnetic order in half, and typically differed by a factor of two in the rest."}, "notes": ["The values leave out spin–orbit coupling.", "The remaining notes are on the crystal's structure and ground state.", "r²SCAN can give a metal moments that are too large, or that the real one lacks, and can choose the wrong order."], "structure": {"cell": {"a": 5.147}, "sites": [["Ta", "6f", 0.2468, 0, 0.5], ["Mn", "1a", 0, 0, 0], ["Ga", "1b", 0.5, 0.5, 0.5]], "relaxed_in": "r²SCAN", "starting_structure": "a calculated one from the Alexandria database"}, "values": {"log_moment_slope_with_log_volume": 2.06, "hydrostatic_bulk_modulus_GPa": 183}, "ground_state": {"method": "r²SCAN", "program": "dft", "energy_above_hull_meV_per_atom": 56, "magnetic_order": "ferrimagnetic"}, "notes_on_the_results": {"notes": ["With 2% less and more volume (steps of 0.02 in ln V), and the shape and atoms relaxed, in the same magnetic order, the pressure changes by +3.80 and −3.52 GPa, which is a bulk modulus of 183 GPa.", "The integral of the spin density's size, which is 0.68 μB per atom, changes by −4.27% when squeezed and by +3.95% when stretched, so d ln m/d ln V is 2.06. The net moment changes by +0.003 and −0.004 μB per formula unit."]}, "run_times": {"this_property": ["r²SCAN relaxation in a fixed cell, 3 runs (8 atoms, 686 k-points, spin-polarised, 3 steps): 7 to 15 s each on 16 vCPUs, summing to 29 s."]}}